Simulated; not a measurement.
{"formula": "CaNi2PaO6", "space_group": "P2_1", "property": "magnetic ground state among collinear orders", "method": {"name": "r²SCAN+U (U = 2.4 eV on Ni)", "program": "dft", "known_error": "On oxides and halides with a U in our tests, it told rightly whether a magnet has a net moment or is an antiferromagnet in 158 of 184, missed measured ordered moments by 0.3 μB on average, and gave an order to 10 of 11 that really have none."}, "notes": ["The moments are spins alone, and a site's is that within a sphere whose radius is about 0.4 of its atom's shortest bond.", "A label such as Ni2 counts that element's sites, in the structure's order.", "The values with spin–orbit coupling rest on a further run, with no atom moved and the spins started along c. All the others leave it out.", "Few compounds of Pa have been made, so a missing competing phase is likelier than usual.", "In our tests on oxides of divalent Mn or Ni, the gap in r²SCAN with a U was mostly too narrow, by up to 1.8 eV.", "With a U, an order of the d orbitals can distort a crystal far more than it really does."], "caution": "Some of these results are doubtful; see the notes after them.", "values": {"magnetic_order": "ferrimagnetic", "kind_of_order_is_decided_in_this_method": false, "net_moment_μB_per_formula_unit": 1.0, "magnetisation_T": 0.092, "site_moments_μB": {"Ni2": 1.64, "Ni1": -1.0, "O1": 0.08, "O5": 0.1, "O4": 0.09, "O2": -0.04, "O6": 0.05, "O3": 0.04}, "with_spin_orbit": {"sizes_of_spin_moments_μB": {"Ni": {"from": 1.0, "to": 1.64}}, "net_spin_moment_μB_per_formula_unit": 1.0}, "without_it_on_the_same_k_points": {"sizes_of_spin_moments_μB": {"Ni": {"from": 1.0, "to": 1.64}}, "net_spin_moment_μB_per_formula_unit": 1.0}, "list_of_orders_from_another_structure_or_filling": [{"order": "spins opposed in none of the Ni–Ni pairs at 3.00 Å, none at 3.87 Å and all at 4.56 Å", "energy_meV_per_magnetic_atom": -1.3}, {"order": "parallel spins", "energy_meV_per_magnetic_atom": 0}, {"order": "spins opposed in all of the Ni–Ni pairs at 3.00 Å, none at 3.87 Å and all at 4.56 Å", "energy_meV_per_magnetic_atom": 0.0}, {"order": "the ground state's order (spins opposed in all of the Ni–Ni pairs at 3.00 Å, none at 3.87 Å and none at 4.56 Å)", "energy_meV_per_magnetic_atom": 2.0}, {"order": "spins opposed in all of the Ni–Ni pairs at 3.00 Å, all at 3.87 Å and all at 4.56 Å", "energy_meV_per_magnetic_atom": 126}]}, "structure": {"cell": {"a": 5.91, "b": 5.4, "c": 8.069, "beta": 99.49}, "sites": [["Ca", "2a", 0.152, 0, 0.3421], ["Ni", "2a", 0.1831, 0.4914, 0.0751], ["Ni", "2a", 0.3142, 0.4926, 0.4464], ["Pa", "2a", 0.3032, 0.9429, 0.796], ["O", "2a", 0.0259, 0.7, 0.9146], ["O", "2a", 0.0351, 0.6258, 0.2545], ["O", "2a", 0.1704, 0.7076, 0.5958], ["O", "2a", 0.3675, 0.2991, 0.2404], ["O", "2a", 0.3977, 0.1827, 0.583], ["O", "2a", 0.4416, 0.6769, 0.0417]], "relaxed_in": "r²SCAN+U (U = 2.4 eV on Ni)", "starting_structure": "a calculated one from the Alexandria database"}, "ground_state": {"method": "r²SCAN+U", "program": "dft", "energy_above_hull_meV_per_atom": 218}, "notes_on_the_results": {"notes": ["By their coarse meshes of k-points, the list's energies can be several meV off.", "The runs in the list of orders had another structure, spin state or filling of the orbitals than the ground state, so their energies don't measure the coupling of its spins.", "The crystal's relaxation moved far from the starting structure.", "The crystal's relaxation began in space group P2_1/c with 20 atoms in the primitive cell, and didn't keep that symmetry.", "The magnetic order is undecided, since a start with parallel spins from this structure ends lower. The values are for the lowest order that the search found. Spins are opposed in all of the Ni1–Ni2 pairs at 2.97 Å and in none of the Ni2–Ni2 pairs at 3.50 Å.", "This is the lowest state, but for one that is told of below, found from 19 collinear starts. The list's distances and energies, per Ni, are from rougher runs with fewer k-points, on the structure to which parallel spins first relaxed. With the two compared states relaxed and with the full k-points, this state lies 151 meV per Ni below parallel spins. The order that is lowest in the list ends 283 meV per Ni above this one. It seems to lack the change of structure that this one has. So that difference may be no coupling of the spins, and the pattern of the opposed spins is in doubt. The list leaves out further states, from +27 up.", "This order ends lower than in the list, after a relaxation that strains the crystal by up to 7.7% and shifts atoms by up to 1.02 Å.", "A start with parallel spins that is relaxed from this order's structure ends 3.4 meV per Ni below it, whether or not its spins stayed parallel, which leaves the order in doubt. So the larger difference holds a change of structure, and isn't only a coupling of the spins.", "Parallel spins gain 134 meV per Ni by a distortion that changes the crystal's symmetry, to which an opposed order led, and the comparison allows for that.", "The electrons with a U may settle in several states, and this is the lowest that a search found in this cell. The orbitals with a U have less symmetry than the starting structure, and the atoms were free to follow."]}}